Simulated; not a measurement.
{"material": "amorphous SiO₂/largely crystalline HfO₂ with an oxide layer of 50% Tc and 50% Yb", "family": "dipole layers between amorphous silica and largely crystalline hafnia", "design": {"dopant": "Tc", "codopant": "Yb", "share": 50}, "added_cations_1e14_per_cm2": {"Tc": 3.63, "Yb": 3.63}, "method": "Learned potentials made this structure. NEP89 quenched the two films, and PET-MAD relaxed them, and then, with every mass set to 25 u, melted the middle of the stack at 5000 K, held it at 3200 K for 4.5 ps, cooled it to 1400 K in 9 ps and then to 100 K, and relaxed it. r²SCAN in VASP at 420 eV (PAW, Γ point, dipole correction) then relaxed it for up to 12 steps, towards 0.12 eV/Å. Atoms tagged 0 stayed where the potentials put them, and those tagged 2 moved as one body. A threshold shift is the vacuum step of a blank, which is the same stack with a layer of HfO₂, less this stack's. The learned potential is poor for open 4f shells, so it melted Lu in place of Yb, and only the DFT relaxation tells the two apart. There Yb is trivalent, with its 4f electrons held in the core, so their levels are left out of the gap. In trials with Tc alone, no chain of bonds joined the silica to the hafnia in 8 of 11 cells. The shift of such a cell is that of two separate faces with the oxide between them, and not of a bonded gate stack. Our DFT code has no PAW file of Eu, Gd or Yb with 4f in the core, so VASP calculated these cells. The undoped ones are our DFT code's.", "check_against_measurements": "This method missed its check: for six elements, differences between mean shifts were 0.32 V off, where 0.25 was allowed and predicting no change gives 0.44. That supports a large change's direction, and not its size. The other quantities are unchecked. No measured shift was compared for Tc. No measured shift was compared for Yb.", "limits": "There is no silicon channel, gate metal or fixed charge, and the layer was put at the interface by hand. The potentials have no explicit long-range electrostatics. PET-MAD's energies favour large dipoles more than r²SCAN's do, so it probably exaggerates differences between layers. The slab's free faces can set its gap. The melt's height is fixed by an assumed volume for each oxide, which the added thickness mostly repeats.", "note": "This is one small glass. Its step scatters from glass to glass by 0.6 to 1.2 V, depending on the layer, so only the mean of many is a prediction. A state's shares are of its weight inside VASP's PAW spheres, and another division would give other shares.", "zero_of_the_shifts": "The blank only adds HfO₂ to HfO₂, which should shift nothing, yet its vacuum step lies 0.26 ± 0.05 V from that of the stack with no layer, for an unknown cause. So the zero of these shifts is unsure by about that much, and those from the blank were mostly more negative than the measured ones.", "r2SCAN": {"vacuum_step_hafnia_less_silica_eV": -2.28, "slab_gap_eV": 0.398, "highest_filled_state_shares": {"O": 0.97, "Si": 0.01, "Hf": 0.0, "Tc": 0.0, "Yb": 0.02}, "lowest_empty_state_shares": {"O": 0.39, "Si": 0.0, "Hf": 0.03, "Tc": 0.57, "Yb": 0.0}, "threshold_shift_V": 0.911, "largest_force_left_eV_per_angstrom": 0.198, "dopants": {"Tc": {"effective_coordination_number": 4.03, "oxygen_bond_angstrom": 1.733, "share_of_its_oxygens_on_Si": 0.06, "share_of_its_oxygens_on_Hf": 0.71}, "Yb": {"effective_coordination_number": 4.59, "oxygen_bond_angstrom": 2.158, "share_of_its_oxygens_on_Si": 0.86, "share_of_its_oxygens_on_Hf": 0.14}}, "Si_O_Si_bridges": 41, "oxygens_on_one_Si": 14, "O_O_bonds": 0}, "structure_from_the_learned_potentials": {"cell_angstrom": [10.5, 10.5, 31.0], "elements": "O O Si O O O O Si Si O O Si O O O Si O O Si Si Si O O Si O O O Si O O Si Si O O O O O Si Si O O O Si Si O O Si O O Si O O O O O O O O O Si O Si Si O O O O Si Si O O Si Hf O O O Hf Hf O O O Hf O Hf O Hf Hf O O Hf Hf O O O O Hf O O O O Hf Hf O Hf Hf O O O O O O O O O Hf Hf Hf Hf O O O O O Hf O O Hf O O O O Hf O O O Hf Hf O O O Hf O O O O Tc O O Yb Yb O Tc O O Yb O O O O O O O O O O O Tc O Tc O O Yb", "tags": "1000101110101100011011011111001100111011010100010001010111100101000010001122121211112122222221222112121221121122111212221221111111121222112212211111111111111111111111111111", "positions_angstrom": [[10.227, 9.692, 12.32], [0.514, 7.755, 8.171], [7.578, 5.099, 6.209], [5.448, 2.96, 7.564], [1.304, 8.353, 10.763], [6.96, 9.418, 5.992], [9.256, 6.393, 12.392], [8.996, 2.665, 14.231], [2.954, 0.338, 9.784], [1.35, 4.02, 5.625], [4.972, 5.401, 12.039], [0.034, 3.964, 6.609], [1.571, 0.527, 10.737], [3.303, 1.352, 13.328], [3.249, 5.728, 5.855], [6.077, 6.374, 8.463], [7.47, 6.648, 5.636], [9.854, 6.032, 9.937], [1.207, 9.688, 11.674], [3.808, 7.034, 6.619], [4.589, 3.957, 11.344], [0.145, 4.291, 12.099], [5.039, 7.69, 5.79], [7.434, 2.884, 11.494], [1.921, 6.499, 12.475], [7.653, 1.683, 10.444], [5.847, 3.014, 11.741], [5.263, 6.782, 11.286], [6.71, 7.757, 7.896], [0.316, 5.029, 7.801], [7.929, 0.45, 9.432], [3.713, 10.492, 12.632], [4.504, 6.445, 7.993], [2.979, 3.756, 7.696], [8.191, 4.247, 10.99], [4.009, 10.473, 10.982], [10.408, 1.969, 13.758], [4.164, 3.02, 8.52], [9.508, 5.163, 11.314], [8.479, 1.613, 15.318], [4.05, 3.232, 5.372], [1.928, 6.128, 9.694], [5.555, 2.891, 5.957], [8.872, 5.326, 15.952], [9.461, 0.794, 8.803], [3.743, 1.508, 8.929], [9.966, 0.881, 7.274], [7.725, 9.367, 13.369], [0.534, 10.145, 6.961], [2.902, 4.169, 6.105], [2.411, 9.718, 8.7], [6.226, 6.41, 10.04], [6.595, 4.036, 5.445], [3.119, 3.558, 11.709], [0.008, 2.388, 6.997], [8.028, 9.533, 10.134], [6.259, 7.814, 12.079], [3.855, 7.465, 10.899], [5.032, 9.831, 13.316], [0.559, 6.25, 8.812], [9.084, 4.483, 6.044], [6.216, 8.766, 13.439], [1.488, 8.949, 7.615], [4.633, 4.002, 9.709], [8.576, 0.774, 6.464], [6.12, 1.372, 5.782], [6.996, 5.216, 7.745], [7.029, 0.372, 6.718], [2.271, 7.044, 11.023], [2.605, 8.134, 6.729], [6.599, 0.377, 8.342], [6.583, 7.89, 6.272], [1.266, 1.676, 19.312], [5.739, 9.884, 20.502], [6.426, 5.485, 25.62], [1.507, 0.237, 23.814], [6.421, 3.216, 21.258], [2.618, 8.984, 24.095], [5.37, 0.197, 17.934], [9.283, 3.735, 23.615], [1.544, 7.297, 19.304], [2.895, 4.252, 16.469], [4.313, 7.406, 20.615], [9.595, 4.051, 21.507], [3.983, 1.987, 25.584], [9.194, 0.09, 21.432], [0.031, 0.233, 25.201], [4.037, 0.237, 23.62], [9.232, 1.986, 25.575], [2.62, 1.986, 24.104], [7.868, 5.484, 24.092], [9.23, 5.489, 25.571], [6.427, 8.98, 25.62], [2.827, 9.342, 21.859], [1.174, 1.985, 25.628], [5.282, 0.231, 25.204], [4.034, 3.734, 23.62], [8.166, 3.689, 19.823], [1.268, 5.289, 17.5], [6.753, 3.732, 23.813], [8.892, 7.174, 21.411], [5.281, 7.231, 25.198], [8.517, 10.442, 19.585], [5.281, 3.732, 25.205], [7.869, 1.983, 24.097], [10.321, 8.643, 21.086], [4.081, 5.791, 16.286], [1.504, 3.734, 23.814], [10.324, 5.772, 21.134], [8.043, 9.031, 22.042], [9.281, 7.233, 23.608], [6.754, 0.233, 23.81], [9.07, 4.24, 14.721], [3.24, 8.974, 18.845], [6.929, 9.043, 19.11], [0.029, 3.734, 25.203], [5.682, 6.894, 16.341], [2.618, 5.486, 24.098], [1.173, 5.487, 25.622], [9.285, 0.238, 23.613], [3.184, 1.085, 19.971], [4.032, 7.232, 23.614], [6.426, 1.981, 25.624], [1.524, 9.239, 20.368], [5.243, 1.918, 22.009], [8.165, 2.059, 21.887], [4.356, 0.235, 21.455], [2.412, 2.872, 18.122], [0.645, 0.584, 21.049], [2.634, 5.474, 21.833], [1.896, 4.173, 14.746], [0.029, 7.234, 25.195], [9.855, 7.792, 17.954], [1.5, 7.235, 23.803], [3.984, 8.982, 25.57], [7.868, 8.983, 24.09], [4.334, 2.066, 18.25], [0.903, 10.232, 18.676], [6.752, 7.234, 23.802], [1.175, 8.981, 25.62], [9.609, 9.934, 17.576], [9.233, 8.985, 25.565], [3.982, 5.487, 25.575], [5.549, 8.012, 17.973], [7.774, 9.412, 17.323], [3.955, 5.779, 20.75], [7.38, 5.797, 16.265], [9.911, 1.701, 17.951], [9.397, 0.008, 14.215], [0.515, 5.707, 13.729], [7.289, 2.522, 17.564], [4.023, 9.599, 17.452], [0.172, 3.074, 20.144], [8.036, 2.52, 12.939], [1.823, 2.773, 13.061], [7.949, 5.254, 21.962], [3.645, 5.152, 19.203], [10.086, 6.338, 15.694], [5.584, 2.868, 19.517], [3.032, 0.443, 17.052], [10.314, 9.77, 15.831], [1.799, 7.886, 16.648], [5.368, 4.977, 21.399], [4.119, 8.696, 16.013], [6.072, 7.765, 14.662], [9.295, 4.421, 17.349], [8.714, 2.998, 18.256], [7.782, 7.436, 19.833], [0.89, 6.982, 17.714], [2.369, 9.541, 12.801], [4.442, 3.038, 16.581], [8.612, 8.351, 11.659]]}, "structure_after_r2SCAN": {"cell_angstrom": [10.5, 10.5, 31.0], "elements": "O O Si O O O O Si Si O O Si O O O Si O O Si Si Si O O Si O O O Si O O Si Si O O O O O Si Si O O O Si Si O O Si O O Si O O O O O O O O O Si O Si Si O O O O Si Si O O Si Hf O O O Hf Hf O O O Hf O Hf O Hf Hf O O Hf Hf O O O O Hf O O O O Hf Hf O Hf Hf O O O O O O O O O Hf Hf Hf Hf O O O O O Hf O O Hf O O O O Hf O O O Hf Hf O O O Hf O O O O Tc O O Yb Yb O Tc O O Yb O O O O O O O O O O O Tc O Tc O O Yb", "tags": "1000101110101100011011011111001100111011010100010001010111100101000010001122121211112122222221222112121221121122111212221221111111121222112212211111111111111111111111111111", "positions_angstrom": [[10.195, 9.639, 12.258], [0.514, 7.755, 8.171], [7.578, 5.099, 6.209], [5.448, 2.96, 7.564], [1.326, 8.343, 10.741], [6.96, 9.418, 5.992], [9.253, 6.336, 12.423], [8.935, 2.563, 14.194], [2.966, 0.331, 9.773], [1.35, 4.02, 5.625], [4.995, 5.376, 12.052], [0.034, 3.964, 6.609], [1.575, 0.535, 10.745], [3.315, 1.336, 13.304], [3.249, 5.728, 5.855], [6.077, 6.374, 8.463], [7.47, 6.648, 5.636], [9.848, 6.038, 9.955], [1.193, 9.673, 11.646], [3.808, 7.034, 6.619], [4.584, 3.939, 11.359], [0.134, 4.246, 12.072], [5.039, 7.69, 5.79], [7.404, 2.863, 11.463], [1.886, 6.489, 12.477], [7.62, 1.715, 10.374], [5.828, 2.986, 11.77], [5.258, 6.742, 11.269], [6.71, 7.757, 7.896], [0.316, 5.029, 7.801], [7.925, 0.457, 9.41], [3.704, 10.461, 12.626], [4.504, 6.445, 7.993], [2.979, 3.756, 7.696], [8.162, 4.241, 11.007], [4.004, 10.439, 10.982], [10.377, 1.898, 13.784], [4.164, 3.02, 8.52], [9.492, 5.134, 11.307], [8.383, 1.512, 15.269], [4.05, 3.232, 5.372], [1.919, 6.1, 9.702], [5.555, 2.891, 5.957], [8.751, 5.157, 15.916], [9.461, 0.794, 8.803], [3.743, 1.508, 8.929], [9.966, 0.881, 7.274], [7.698, 9.303, 13.33], [0.534, 10.145, 6.961], [2.902, 4.169, 6.105], [2.411, 9.718, 8.7], [6.236, 6.38, 10.039], [6.595, 4.036, 5.445], [3.105, 3.587, 11.738], [0.008, 2.388, 6.997], [8.026, 9.556, 10.149], [6.249, 7.785, 12.046], [3.848, 7.425, 10.909], [4.986, 9.754, 13.34], [0.559, 6.25, 8.812], [9.084, 4.483, 6.044], [6.191, 8.706, 13.416], [1.488, 8.949, 7.615], [4.629, 3.984, 9.728], [8.576, 0.774, 6.464], [6.12, 1.372, 5.782], [6.996, 5.216, 7.745], [7.029, 0.372, 6.718], [2.263, 7.018, 11.02], [2.605, 8.134, 6.729], [6.599, 0.377, 8.342], [6.583, 7.89, 6.272], [1.056, 1.373, 19.113], [5.533, 9.579, 20.396], [6.198, 5.192, 25.446], [1.279, -0.056, 23.64], [6.178, 2.895, 21.085], [2.39, 8.691, 23.922], [5.198, -0.093, 17.832], [9.055, 3.443, 23.441], [1.365, 7.066, 19.19], [2.796, 4.06, 16.386], [4.091, 7.096, 20.471], [9.297, 3.793, 21.354], [3.755, 1.694, 25.41], [8.998, -0.194, 21.293], [-0.197, -0.059, 25.027], [3.809, -0.055, 23.446], [9.004, 1.694, 25.401], [2.392, 1.694, 23.931], [7.64, 5.192, 23.918], [9.002, 5.197, 25.397], [6.199, 8.687, 25.446], [2.603, 9.043, 21.708], [0.946, 1.692, 25.454], [5.054, -0.061, 25.031], [3.806, 3.441, 23.447], [7.895, 3.504, 19.731], [1.159, 5.067, 17.421], [6.525, 3.44, 23.639], [8.72, 6.924, 21.242], [5.053, 6.939, 25.024], [8.328, 10.206, 19.449], [5.053, 3.44, 25.032], [7.641, 1.691, 23.924], [10.131, 8.407, 20.932], [4.011, 5.561, 16.178], [1.276, 3.442, 23.64], [10.108, 5.454, 20.946], [7.846, 8.745, 21.875], [9.053, 6.941, 23.435], [6.526, -0.059, 23.636], [8.982, 4.138, 14.666], [3.062, 8.716, 18.719], [6.746, 8.802, 18.992], [-0.199, 3.442, 25.029], [5.567, 6.716, 16.214], [2.39, 5.194, 23.924], [0.945, 5.195, 25.448], [9.057, -0.054, 23.439], [2.95, 0.764, 19.84], [3.804, 6.94, 23.44], [6.198, 1.688, 25.45], [1.34, 8.988, 20.204], [5.007, 1.617, 21.847], [7.945, 1.773, 21.725], [4.132, -0.07, 21.306], [2.229, 2.583, 18.008], [0.419, 0.383, 20.862], [2.423, 5.152, 21.666], [1.805, 4.051, 14.685], [-0.199, 6.942, 25.021], [9.702, 7.593, 17.868], [1.272, 6.942, 23.629], [3.756, 8.69, 25.396], [7.64, 8.691, 23.916], [4.138, 1.745, 18.077], [0.752, 9.972, 18.511], [6.524, 6.941, 23.629], [0.947, 8.689, 25.446], [9.401, 9.709, 17.456], [9.005, 8.693, 25.392], [3.754, 5.195, 25.402], [5.354, 7.789, 17.87], [7.589, 9.129, 17.203], [3.736, 5.474, 20.58], [7.274, 5.641, 16.232], [9.828, 1.434, 17.74], [9.356, -0.068, 14.121], [0.509, 5.631, 13.703], [7.348, 2.128, 17.63], [3.859, 9.293, 17.311], [-0.318, 2.78, 19.744], [8.045, 2.41, 12.868], [1.767, 2.673, 12.947], [7.749, 5.008, 21.811], [3.421, 4.853, 19.036], [10.001, 6.154, 15.747], [5.397, 2.535, 19.345], [2.896, 0.154, 16.893], [10.152, 9.556, 15.743], [1.636, 7.686, 16.56], [5.15, 4.661, 21.205], [3.96, 8.364, 15.889], [6.051, 7.664, 14.613], [9.126, 4.193, 17.304], [8.722, 2.78, 18.27], [7.617, 7.187, 19.672], [0.72, 6.758, 17.587], [2.33, 9.548, 12.802], [4.29, 2.783, 16.483], [8.574, 8.271, 11.586]]}, "run_times": ["melt and quench of 2 cells with the learned potential PET-MAD, 64 runs (172 atoms): 3,918 to 6,129 s each on 4 vCPUs (AMD EPYC).", "r²SCAN relaxation in VASP, 125 runs (172 atoms): 1,512 to 23,569 s each on 16 vCPUs (AMD EPYC, Intel Xeon).", "HSE06 single point in VASP, 4 runs (172 atoms): 1,584 to 2,868 s each on 16 vCPUs (AMD EPYC).", "r²SCAN relaxation in VASP, with no result as it passed its time limit, 2 runs: 24,004 s each on 16 vCPUs (AMD EPYC)."]}